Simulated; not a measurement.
{"formula": "SrHfN2", "space_group": "R-3m", "property": "Raman spectrum", "method": {"name": "harmonic modes at Γ, from force constants, Born charges and Raman tensors by perturbation theory in r²SCAN, with Placzek's formula for a powder's areas at 532 nm and 300 K, off resonance", "program": "The DFT code, with our own scripts for the modes, their symmetries and their areas", "known_error": "In our tests on 40 insulators, half of 110 measured Raman lines were met within 1.4%, and nine in ten within 7%; the line of largest area was the one that is measured strongest in 8 of 10 crystals (whose spectra we took from memory), and no efficiency was set against a measured one."}, "notes": ["Strongest means of largest area. Widths aren't calculated, and a narrow line may stand taller.", "Only a few kinds of bond are examined in naming a mode's motion, so it may also stretch others.", "The values leave out spin–orbit coupling.", "The remaining notes are on the crystal's structure and ground state.", "A real form can lie above another if it is made at high pressure or temperature. DFT can also misrank two forms, as r²SCAN puts rutile above anatase, and hcp Co above bcc."], "caution": "Some of these results are doubtful; see the notes after them.", "values": {"lines_allowed_by_symmetry": 2, "strongest_line_cm-1": 615, "strongest_line_percent_of_area": 60, "strongest_line_efficiency_1e-9_per_cm_per_sr": 610, "total_efficiency_1e-9_per_cm_per_sr": 1000, "lines": [{"frequency_cm-1": 437, "symmetry": "Eg", "area_percent_of_strongest": 66, "kinetic_energy_and_motion": "N 100%; stretches Hf–N"}, {"frequency_cm-1": 615, "symmetry": "A1g", "area_percent_of_strongest": 100, "kinetic_energy_and_motion": "N 100%"}], "optical_modes_by_where_symmetry_allows_them": {"Raman": "A1g + Eg", "infrared": "2A2u + 2Eu"}, "mean_electronic_permittivity": 8.57}, "structure": {"cell": {"a": 3.341, "c": 17.712}, "sites": [["Sr", "3a", 0, 0, 0], ["Hf", "3b", 0, 0, 0.5], ["N", "6c", 0, 0, 0.2328]], "relaxed_in": "r²SCAN", "starting_structure": "a calculated one from the Materials Project"}, "ground_state": {"method": "r²SCAN", "program": "dft", "energy_above_hull_meV_per_atom": 17, "magnetic_order": "none"}, "notes_on_the_results": {"notes": ["The line at 437 cm⁻¹ is 66% as strong as the strongest, so the calculation's error could make them change places.", "In the vibration at 615 cm⁻¹, with the largest move of an atom taken as 0.1 Å, the first-order changes of length include +0.05 Å for Hf–N (2.26 Å long) and −0.07 Å for Sr–N (2.63 Å long).", "With a least direct gap of only 1.23 eV in r²SCAN, the Raman strengths are rough, and in our test a gap of 1.2 eV gave ZnO the wrong strongest line. They grow fast as a gap narrows, so any error in the gap shows in them, and a laser of 2.33 eV that is near the real gap, or above it, gives other strengths, by resonance.", "A separate calculation of its harmonic spectrum, by frozen waves, found no imaginary mode at its own wavevectors.", "The remaining notes are on the crystal's structure and ground state.", "The crystal lies 17 meV per atom above another structure of this formula, one from the Materials Project in space group P4/nmm.", "At its size, the gap in r²SCAN is typically 20 to 40% too narrow, by our tests, and can be under half the real one."]}, "run_times": {"this_property": ["r²SCAN DFPT Γ-point phonons, permittivity and Born charges with their ground state (4 atoms, 400 k-points, 1,350-point k-mesh for the density and further k-points of its own for the field's response): 3.5 min on 4 vCPUs (AMD EPYC).", "r²SCAN DFPT Raman tensors and χ⁽²⁾ with their ground state (4 atoms, 7×7×7 k-mesh, 16×16×16 k-mesh for the density and further k-points of its own for the field's response): 83 s on 16 vCPUs (AMD EPYC).", "Together these used 36 vCPU-minutes."]}}